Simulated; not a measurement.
{"formula": "Au3SnSb2", "space_group": "I4/mmm", "property": "surface energy and work function", "of": {"face": "(1 0 1)", "termination": "half a plane of Sn, with Au at 0.66 Å beneath it as cut"}, "method": {"name": "r²SCAN on a slab", "program": "dft", "known_error": "In our r²SCAN tests, work functions were 0.2 eV too low on average and up to 0.7 (37 faces of 16 crystals), and five elements' mean surface energies within 21% of measurement; compounds' are untested."}, "notes": ["The surface stress is rough: in our test on one face of a metal, it went from 0.8 to 1.9 N/m with the mesh and the thickness.", "The cut leaves half of one plane on each side, and a face that ends in a whole plane can have very different values.", "The slab is bare and stoichiometric. A learned potential (PET-OMat) chose its cut and starting positions, from which r²SCAN relaxed it, with its middle held. A reconstruction may have been missed, and no other thickness was tried.", "The values leave out spin–orbit coupling."], "values": {"surface_energy_J_per_m2": 0.67, "work_function_eV": 4.55, "tensile_surface_stress_averaged_over_directions_N_per_m": -0.7, "outer_atoms_move_out_from_slab_middle_A": {"Sn": -0.17}}, "structure": {"cell": {"a": 4.01, "c": 17.399}, "sites": [["Au", "2a", 0, 0, 0], ["Au", "4e", 0, 0, 0.3307], ["Sn", "2b", 0, 0, 0.5], ["Sb", "4e", 0, 0, 0.1577]], "relaxed_in": "r²SCAN", "starting_structure": "a calculated one from the Alexandria database", "slab": {"atoms": 48, "thickness_A": 15.6, "surface_cell": {"a": 4.01, "b": 17.86, "gamma": 90.0}}}, "ground_state": {"method": "r²SCAN", "program": "dft", "energy_above_hull_meV_per_atom": 18, "magnetic_order": "none"}, "notes_on_the_results": {"notes": ["The cut breaks 11.2 Au–Sb (2.84 Å) and 8.4 Au–Sn (2.84 to 2.95 Å) bonds per nm², for the two new faces together.", "Another cut of this face gives 0.69 J/m², as the mean of its two sides.", "Another cut of this face gives 0.68 J/m², as the mean of its two sides."]}, "run_times": {"this_property": ["The learned potential PET-OMat, first guess at the structure, which DFT may not use (6 atoms): 12 s on 4 vCPUs (AMD EPYC).", "The learned potential PET-OMat, screening and relaxations of candidate slabs, 3 runs (at most 112 atoms): from 22 s (1 face) to 4.9 min (13 faces) on 16 vCPUs, summing to 6.2 min.", "r²SCAN relaxation in a fixed cell (12 atoms, 81 k-points, cell with vacuum, 4 steps): 28 s on 4 vCPUs (Intel Xeon 6975P-C).", "r²SCAN relaxation in a fixed cell, 4 runs (cell with vacuum): from 23 s (30 atoms, 28 k-points, 5 steps) to 4.2 min (48 atoms, 20 k-points, 6 steps) on 16 vCPUs, summing to 6.8 min.", "r²SCAN single point, 4 runs: from 38 s (12 atoms, 196 k-points, cell with vacuum) to 1.9 min (6 atoms, 1,568 k-points) on 4 vCPUs, summing to 4.7 min.", "r²SCAN single point, 6 runs: from 27 s (12 atoms, 714 k-points) to 2.9 min (48 atoms, 42 k-points, cell with vacuum) on 16 vCPUs, summing to 10 min.", "Together these used 6.5 vCPU-hours.", "These runs were for 5 cuts of its faces together."]}}